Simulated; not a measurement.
{"formula": "SrFeOS", "space_group": "P2_1/m", "property": "infrared spectrum", "method": {"name": "r²SCAN, from the harmonic vibrations at Γ and the Born charges, with those charges from Berry phases, and with the electronic permittivity in HSE06", "program": "dft", "known_error": "In our tests of r²SCAN on 200 measured infrared and Raman lines of 41 crystals, half of the frequencies were within 1.6% and nine in ten within 7%, soft ones worst, but no intensity was compared with a measurement; none of those tests was on a magnet."}, "notes": ["In our tests HSE06's electronic permittivity was 5% below the measured one in MnO, and 7 to 25% below PBEsol+U's in four oxides.", "By symmetry, the optical modes are 8Ag + 4Bg, seen in Raman spectra alone; and 3Au + 6Bu, seen in infrared spectra alone.", "Only a few kinds of bond are examined in naming a mode's motion, so it may also stretch others.", "The lines are at their harmonic, transverse frequencies. Stability away from Γ wasn't calculated. Intensities are areas, averaged over directions and for a mole of the formula as it's written. A relative one has the largest as 100, and is null where symmetry forbids the line. Brackets give the direction of the field that is absorbed. Only the main shares of the kinetic energy are given.", "The remaining notes are on the crystal's structure and ground state.", "r²SCAN can choose the wrong magnetic order, or give one to a crystal that really has none.", "r²SCAN puts the magnetic metals Cr, Fe and Co too low in energy beside many of their compounds, so this crystal's energy above the hull may be too high."], "caution": "Some of these results are doubtful; see the notes after them.", "values": {"infrared_active_lines": 9, "strongest_line_cm-1": 310, "its_intensity_km_per_mol": 710, "total_intensity_km_per_mol": 2169, "highest_polar_longitudinal_frequency_cm-1": 490, "lines": [{"frequency_cm-1": 51, "symmetry": "Bu (⊥ b)", "relative_intensity": 2, "raman_active": false, "kinetic_energy": "Fe 48%, Sr 31%"}, {"frequency_cm-1": 55, "symmetry": "Ag", "relative_intensity": null, "raman_active": true, "kinetic_energy": "Sr 77%, S 21%"}, {"frequency_cm-1": 71, "symmetry": "Au (∥ b)", "relative_intensity": 0, "raman_active": false, "kinetic_energy": "Fe 59%, Sr 27%"}, {"frequency_cm-1": 73, "symmetry": "Bg", "relative_intensity": null, "raman_active": true, "kinetic_energy": "Sr 76%, S 22%"}, {"frequency_cm-1": 115, "symmetry": "Ag", "relative_intensity": null, "raman_active": true, "kinetic_energy": "Sr 82%"}, {"frequency_cm-1": 126, "symmetry": "Bu (⊥ b)", "relative_intensity": 21, "raman_active": false, "kinetic_energy": "Sr 52%, Fe 24%"}, {"frequency_cm-1": 137, "symmetry": "Ag", "relative_intensity": null, "raman_active": true, "kinetic_energy": "Fe 91%"}, {"frequency_cm-1": 164, "symmetry": "Bg", "relative_intensity": null, "raman_active": true, "kinetic_energy": "Fe 97%", "motion": "stretches Fe–O"}, {"frequency_cm-1": 171, "symmetry": "Ag", "relative_intensity": null, "raman_active": true, "kinetic_energy": "Fe 56%, S 21%, Sr 16%"}, {"frequency_cm-1": 177, "symmetry": "Au (∥ b)", "relative_intensity": 84, "raman_active": false, "kinetic_energy": "O 85%", "motion": "stretches Fe–O"}, {"frequency_cm-1": 214, "symmetry": "Bu (⊥ b)", "relative_intensity": 32, "raman_active": false, "kinetic_energy": "S 74%, Sr 23%"}, {"frequency_cm-1": 215, "symmetry": "Ag", "relative_intensity": null, "raman_active": true, "kinetic_energy": "S 73%, Sr 20%"}, {"frequency_cm-1": 252, "symmetry": "Bu (⊥ b)", "relative_intensity": 32, "raman_active": false, "kinetic_energy": "S 56%, Fe 33%"}, {"frequency_cm-1": 253, "symmetry": "Bg", "relative_intensity": null, "raman_active": true, "kinetic_energy": "S 75%, Sr 23%"}, {"frequency_cm-1": 253, "symmetry": "Au (∥ b)", "relative_intensity": 21, "raman_active": false, "kinetic_energy": "S 74%, Sr 24%"}, {"frequency_cm-1": 259, "symmetry": "Ag", "relative_intensity": null, "raman_active": true, "kinetic_energy": "O 86%"}, {"frequency_cm-1": 295, "symmetry": "Ag", "relative_intensity": null, "raman_active": true, "kinetic_energy": "S 75%, Fe 24%"}, {"frequency_cm-1": 310, "symmetry": "Bu (⊥ b)", "relative_intensity": 100, "raman_active": false, "kinetic_energy": "O 71%, Fe 27%", "motion": "stretches Fe–O"}, {"frequency_cm-1": 333, "symmetry": "Bu (⊥ b)", "relative_intensity": 13, "raman_active": false, "kinetic_energy": "O 75%, S 17%"}, {"frequency_cm-1": 361, "symmetry": "Bg", "relative_intensity": null, "raman_active": true, "kinetic_energy": "O 97%", "motion": "stretches Fe–O"}, {"frequency_cm-1": 431, "symmetry": "Ag", "relative_intensity": null, "raman_active": true, "kinetic_energy": "O 94%", "motion": "stretches Fe–O"}]}, "structure": {"cell": {"a": 3.746, "b": 4.471, "c": 8.614, "beta": 96.86}, "sites": [["Sr", "2e", 0.1865, 0.25, 0.3108], ["Fe", "2e", 0.2647, 0.25, 0.9417], ["O", "2e", 0.7853, 0.25, 0.0307], ["S", "2e", 0.295, 0.25, 0.6641]], "relaxed_in": "r²SCAN", "starting_structure": "a calculated one from the Open Quantum Materials Database"}, "ground_state": {"method": "r²SCAN", "program": "dft", "energy_above_hull_meV_per_atom": 220, "magnetic_order": "antiferromagnetic", "kind_of_order_is_decided_in_this_method": false}, "notes_on_the_results": {"notes": ["The second strongest line, at 177 cm⁻¹, is 84% as strong as the strongest, so a small error could make them change places.", "The Born charges, as means over directions and each element's atoms, are 2.54 for Sr, 2.17 for Fe, −2.50 for O and −2.21 for S. A line's dipole needn't follow from the mean Born charges, since their principal values run from 1.28 to 2.96 for Fe and from −3.32 to −1.58 for O.", "The remaining notes are on the crystal's structure and ground state.", "The crystal's relaxation began in space group P4/nmm with 8 atoms in the primitive cell, and didn't keep that symmetry.", "The magnetic order is undecided, since the states that were compared may fill their orbitals differently.", "Against the structure on which the magnetic orders were first compared, the lowest one's relaxation strains the crystal by up to 12.2% and shifts atoms by up to 0.30 Å.", "Without a U, the gap in r²SCAN of a compound with moments on an open d shell can be several times too narrow."]}, "run_times": {"this_property": ["r²SCAN finite-difference Γ-point phonons with their ground state (16 atoms, 80 k-points, spin-polarised): 9.8 min on 16 vCPUs (Intel Xeon).", "r²SCAN single point with Berry-phase polarisation, 17 runs (16 atoms, 225 k-points, spin-polarised): 30 s to 2.0 min each on 16 vCPUs (Intel Xeon), summing to 20 min.", "HSE06 single point (16 atoms, 32 k-points, spin-polarised): 2.3 min on 16 vCPUs (Intel Xeon).", "HSE06 DFPT permittivity and Born charges with their ground state (16 atoms, 32 k-points, further k-points of its own for the field's response, spin-polarised): 16 min on 32 vCPUs (Intel Xeon).", "Together these used 17 vCPU-hours."]}}